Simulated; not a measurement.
{"series": "On the (111) face of a fluorite difluoride, a metal atom takes 2 acac in exchange for the surface's halide", "what_changes": "the compound", "about": "These values are gathered from the members' own records, and the series may have further members that aren't given here. A pair of members is compared in the methods that have both. The methods disagree on it if two put it in opposite orders, each by more than any stated margin, and it's otherwise too close to tell if one is within that margin. Signs are counted likewise. A percentage is null where the mean size is within the margin. Agreement between methods doesn't show that they're right.", "quantities": [{"quantity": "the energy to take up the last ligand from its acid, in eV", "methods_and_checks": ["A model of a step in thermal atomic layer etching. Materials and reagents are varied systematically, so this pair needn't be a known or workable etch. Each value is the energy of its equation's right side less the left, so a large positive one is a very unfavourable step. What isn't in square brackets is a gas. Each gas is the one written molecule, though some would condense or form dimers, as those of Al and Ga do strongly. Plane-wave PAW DFT, with no zero-point terms. Learned potentials proposed the structures, r²SCAN+rVV10 converged them, and any other method is a single point on those. RPBE has no dispersion term, so can put a state that dispersion binds, as it does a large adsorbed molecule, far too high. This sort missed our check against the temperatures at which chlorosilanes and TiCl₄ begin to etch fluoride powders, which tests only an order. Over 17 cases, the energy of an atom's whole removal from one flat face in r²SCAN+rVV10 put 28 of 38 like pairs (74%) in the measured order, where the mark was 75% and chance gives 50%. Those cases rest on seven slabs, and no other ligand or sort of surface was tested. With two or more ligands on the atom, one search alone can miss a far lower form. "], "members": [{"member": "BaF₂", "note": "[Ba with 1 acac] + Hacac → [Ba with 2 acac] + HF. acac is acetylacetonate.", "r²SCAN+rVV10": 0.14, "HSE06-D3(BJ)": 0.09, "rev-vdW-DF2": 0.26, "RPBE": 1.13, "ωB97M-V": 0.02}, {"member": "CaF₂", "note": "[Ca with 1 acac] + Hacac → [Ca with 2 acac] + HF. acac is acetylacetonate. Its own record lists a doubt.", "r²SCAN+rVV10": 0.36, "HSE06-D3(BJ)": 0.28, "rev-vdW-DF2": 0.5, "RPBE": 1.33, "ωB97M-V": 0.29}, {"member": "CdF₂", "note": "[Cd with 1 acac] + Hacac → [Cd with 2 acac] + HF. acac is acetylacetonate.", "r²SCAN+rVV10": 0.1, "HSE06-D3(BJ)": 0.06, "RPBE": 1.02, "ωB97M-V": 0.04}, {"member": "PbF₂", "note": "[Pb with 1 acac] + Hacac → [Pb with 2 acac] + HF. With 1 acac, 1 of the surface's own F has gone to a new site, and that state's energy includes this, on which the methods can differ much. With 2 acac, 1 of the surface's own F has gone to a new site, and that state's energy includes this, on which the methods can differ much. acac is acetylacetonate. With a first anionic ligand this site rebuilds locally, which in three cases gained only 0.1 to 0.2 eV in r²SCAN+rVV10. The other methods probably differ mostly over that, and not over the exchange. The vacancy rebuilds likewise. The whole face can rebuild to a lower form. Its own record lists a doubt.", "r²SCAN+rVV10": -0.02, "HSE06-D3(BJ)": -0.14, "rev-vdW-DF2": 0.03, "ωB97M-V": -0.14}, {"member": "SrF₂", "note": "[Sr with 1 acac] + Hacac → [Sr with 2 acac] + HF. acac is acetylacetonate. Its own record lists a doubt.", "r²SCAN+rVV10": 0.2, "HSE06-D3(BJ)": 0.19, "rev-vdW-DF2": 0.38, "RPBE": 1.41, "ωB97M-V": 0.13}]}, {"quantity": "the energy for the atom to leave with its ligands, in eV", "methods_and_checks": ["A model of a step in thermal atomic layer etching. Materials and reagents are varied systematically, so this pair needn't be a known or workable etch. Each value is the energy of its equation's right side less the left, so a large positive one is a very unfavourable step. What isn't in square brackets is a gas. Each gas is the one written molecule, though some would condense or form dimers, as those of Al and Ga do strongly. Plane-wave PAW DFT, with no zero-point terms. Learned potentials proposed the structures, r²SCAN+rVV10 converged them, and any other method is a single point on those. RPBE has no dispersion term, so can put a state that dispersion binds, as it does a large adsorbed molecule, far too high. This sort missed our check against the temperatures at which chlorosilanes and TiCl₄ begin to etch fluoride powders, which tests only an order. Over 17 cases, the energy of an atom's whole removal from one flat face in r²SCAN+rVV10 put 28 of 38 like pairs (74%) in the measured order, where the mark was 75% and chance gives 50%. Those cases rest on seven slabs, and no other ligand or sort of surface was tested. With two or more ligands on the atom, one search alone can miss a far lower form. "], "members": [{"member": "BaF₂", "note": "[Ba with 2 acac] → [vacancy] + Ba(acac)₂.", "r²SCAN+rVV10": 5.14, "HSE06-D3(BJ)": 5.02, "rev-vdW-DF2": 4.53, "RPBE": 1.93, "ωB97M-V": 5.31}, {"member": "CaF₂", "note": "[Ca with 2 acac] → [vacancy] + Ca(acac)₂. Its own record lists a doubt.", "r²SCAN+rVV10": 4.53, "HSE06-D3(BJ)": 4.58, "rev-vdW-DF2": 3.86, "RPBE": 1.49, "ωB97M-V": 4.61}, {"member": "CdF₂", "note": "[Cd with 2 acac] → [vacancy] + Cd(acac)₂.", "r²SCAN+rVV10": 3.9, "HSE06-D3(BJ)": 3.4, "rev-vdW-DF2": 2.85, "RPBE": -0.12, "ωB97M-V": 3.81}, {"member": "PbF₂", "note": "[Pb with 2 acac] → [vacancy] + Pb(acac)₂. With 2 acac, 1 of the surface's own F has gone to a new site, and that state's energy includes this, on which the methods can differ much. With a first anionic ligand this site rebuilds locally, which in three cases gained only 0.1 to 0.2 eV in r²SCAN+rVV10. The other methods probably differ mostly over that, and not over the exchange. The vacancy rebuilds likewise. The whole face can rebuild to a lower form. Its own record lists a doubt.", "r²SCAN+rVV10": 2.63, "HSE06-D3(BJ)": 2.91, "rev-vdW-DF2": 2.65, "ωB97M-V": 2.76}, {"member": "SrF₂", "note": "[Sr with 2 acac] → [vacancy] + Sr(acac)₂. Its own record lists a doubt.", "r²SCAN+rVV10": 5.2, "HSE06-D3(BJ)": 5.05, "rev-vdW-DF2": 4.48, "RPBE": 1.74, "ωB97M-V": 5.26}]}, {"quantity": "the energy of the whole removal from this site, in eV", "methods_and_checks": ["A model of a step in thermal atomic layer etching. Materials and reagents are varied systematically, so this pair needn't be a known or workable etch. Each value is the energy of its equation's right side less the left, so a large positive one is a very unfavourable step. What isn't in square brackets is a gas. Each gas is the one written molecule, though some would condense or form dimers, as those of Al and Ga do strongly. Plane-wave PAW DFT, with no zero-point terms. Learned potentials proposed the structures, r²SCAN+rVV10 converged them, and any other method is a single point on those. RPBE has no dispersion term, so can put a state that dispersion binds, as it does a large adsorbed molecule, far too high. This sort missed our check against the temperatures at which chlorosilanes and TiCl₄ begin to etch fluoride powders, which tests only an order. Over 17 cases, the energy of an atom's whole removal from one flat face in r²SCAN+rVV10 put 28 of 38 like pairs (74%) in the measured order, where the mark was 75% and chance gives 50%. Those cases rest on seven slabs, and no other ligand or sort of surface was tested. With two or more ligands on the atom, one search alone can miss a far lower form. "], "members": [{"member": "BaF₂", "note": "[surface] + 2 Hacac → [vacancy] + Ba(acac)₂ + 2 HF.", "r²SCAN+rVV10": 5.53, "HSE06-D3(BJ)": 5.3, "rev-vdW-DF2": 5.18, "RPBE": 4.09, "ωB97M-V": 5.5}, {"member": "CaF₂", "note": "[surface] + 2 Hacac → [vacancy] + Ca(acac)₂ + 2 HF. Its own record lists a doubt.", "r²SCAN+rVV10": 5.39, "HSE06-D3(BJ)": 5.19, "rev-vdW-DF2": 4.93, "RPBE": 3.87, "ωB97M-V": 5.33}, {"member": "CdF₂", "note": "[surface] + 2 Hacac → [vacancy] + Cd(acac)₂ + 2 HF.", "r²SCAN+rVV10": 3.96, "HSE06-D3(BJ)": 3.37, "rev-vdW-DF2": 3.24, "RPBE": 2.09, "ωB97M-V": 3.77}, {"member": "PbF₂", "note": "[surface] + 2 Hacac → [vacancy] + Pb(acac)₂ + 2 HF. With a first anionic ligand this site rebuilds locally, which in three cases gained only 0.1 to 0.2 eV in r²SCAN+rVV10. The other methods probably differ mostly over that, and not over the exchange. The vacancy rebuilds likewise. The whole face can rebuild to a lower form. Its own record lists a doubt.", "r²SCAN+rVV10": 2.5, "HSE06-D3(BJ)": 2.86, "rev-vdW-DF2": 3.13, "RPBE": 3.23, "ωB97M-V": 2.44}, {"member": "SrF₂", "note": "[surface] + 2 Hacac → [vacancy] + Sr(acac)₂ + 2 HF. Its own record lists a doubt.", "r²SCAN+rVV10": 5.81, "HSE06-D3(BJ)": 5.57, "rev-vdW-DF2": 5.4, "RPBE": 4.34, "ωB97M-V": 5.71}], "agreement": {"margin": 0.03, "all methods but RPBE": {"on_each_member's_sign": {"agree": 5, "disagree": 0}, "on_each_pair's_order": {"agree": 10, "disagree": 0}}, "all methods": {"on_each_member's_sign": {"agree": 5, "disagree": 0}, "on_each_pair's_order": {"agree": 9, "disagree": 1}}, "HSE06-D3(BJ) against r²SCAN+rVV10": {"on_each_member's_sign": {"agree": 5, "disagree": 0}, "on_each_pair's_order": {"agree": 10, "disagree": 0}, "mean_difference": -0.18, "mean_absolute_difference_as_percent_of_the_mean_size": 7.0, "mean_absolute_difference_in_changes_between_members_as_percent_of_their_mean_size": 23.7}, "rev-vdW-DF2 against r²SCAN+rVV10": {"on_each_member's_sign": {"agree": 5, "disagree": 0}, "on_each_pair's_order": {"agree": 10, "disagree": 0}, "mean_difference": -0.262, "mean_absolute_difference_as_percent_of_the_mean_size": 11.1, "mean_absolute_difference_in_changes_between_members_as_percent_of_their_mean_size": 34.3}, "ωB97M-V against r²SCAN+rVV10": {"on_each_member's_sign": {"agree": 5, "disagree": 0}, "on_each_pair's_order": {"agree": 10, "disagree": 0}, "mean_difference": -0.088, "mean_absolute_difference_as_percent_of_the_mean_size": 1.9, "mean_absolute_difference_in_changes_between_members_as_percent_of_their_mean_size": 4.4}, "RPBE against r²SCAN+rVV10": {"on_each_member's_sign": {"agree": 5, "disagree": 0}, "on_each_pair's_order": {"agree": 9, "disagree": 1}, "mean_difference": -1.11, "mean_absolute_difference_as_percent_of_the_mean_size": 30.3, "mean_absolute_difference_in_changes_between_members_as_percent_of_their_mean_size": 64.5}}}, {"quantity": "the energy of the whole removal from the bulk crystal, in eV", "methods_and_checks": ["A model of a step in thermal atomic layer etching. Materials and reagents are varied systematically, so this pair needn't be a known or workable etch. Each value is the energy of its equation's right side less the left, so a large positive one is a very unfavourable step. What isn't in square brackets is a gas. Each gas is the one written molecule, though some would condense or form dimers, as those of Al and Ga do strongly. Plane-wave PAW DFT, with no zero-point terms. Learned potentials proposed the structures, r²SCAN+rVV10 converged them, and any other method is a single point on those. RPBE has no dispersion term, so can put a state that dispersion binds, as it does a large adsorbed molecule, far too high. This sort missed our check against the temperatures at which chlorosilanes and TiCl₄ begin to etch fluoride powders, which tests only an order. Over 17 cases, the energy of an atom's whole removal from one flat face in r²SCAN+rVV10 put 28 of 38 like pairs (74%) in the measured order, where the mark was 75% and chance gives 50%. Those cases rest on seven slabs, and no other ligand or sort of surface was tested. With two or more ligands on the atom, one search alone can miss a far lower form. "], "members": [{"member": "BaF₂", "note": "[Ba's share of the crystal] + 2 Hacac → Ba(acac)₂ + 2 HF.", "r²SCAN+rVV10": 3.59, "HSE06-D3(BJ)": 3.45, "rev-vdW-DF2": 3.37, "RPBE": 2.58, "ωB97M-V": 3.45}, {"member": "CaF₂", "note": "[Ca's share of the crystal] + 2 Hacac → Ca(acac)₂ + 2 HF. Its own record lists a doubt.", "r²SCAN+rVV10": 3.45, "HSE06-D3(BJ)": 3.3, "rev-vdW-DF2": 3.13, "RPBE": 2.32, "ωB97M-V": 3.27}, {"member": "CdF₂", "note": "[Cd's share of the crystal] + 2 Hacac → Cd(acac)₂ + 2 HF.", "r²SCAN+rVV10": 2.49, "HSE06-D3(BJ)": 2.11, "rev-vdW-DF2": 1.99, "RPBE": 1.18, "ωB97M-V": 2.26}, {"member": "PbF₂", "note": "[Pb's share of the crystal] + 2 Hacac → Pb(acac)₂ + 2 HF. Its own record lists a doubt.", "r²SCAN+rVV10": 2.23, "HSE06-D3(BJ)": 2.12, "rev-vdW-DF2": 2.11, "RPBE": 1.69, "ωB97M-V": 2.07}, {"member": "SrF₂", "note": "[Sr's share of the crystal] + 2 Hacac → Sr(acac)₂ + 2 HF. Its own record lists a doubt.", "r²SCAN+rVV10": 3.65, "HSE06-D3(BJ)": 3.5, "rev-vdW-DF2": 3.38, "RPBE": 2.58, "ωB97M-V": 3.47}], "agreement": {"margin": 0.03, "all methods but RPBE": {"on_each_member's_sign": {"agree": 5, "disagree": 0}, "on_each_pair's_order": {"agree": 8, "disagree": 1, "too_close_to_tell": 1}}, "all methods": {"on_each_member's_sign": {"agree": 5, "disagree": 0}, "on_each_pair's_order": {"agree": 8, "disagree": 1, "too_close_to_tell": 1}}, "HSE06-D3(BJ) against r²SCAN+rVV10": {"on_each_member's_sign": {"agree": 5, "disagree": 0}, "on_each_pair's_order": {"agree": 9, "disagree": 0, "too_close_to_tell": 1}, "mean_difference": -0.186, "mean_absolute_difference_as_percent_of_the_mean_size": 6.0, "mean_absolute_difference_in_changes_between_members_as_percent_of_their_mean_size": 14.0}, "rev-vdW-DF2 against r²SCAN+rVV10": {"on_each_member's_sign": {"agree": 5, "disagree": 0}, "on_each_pair's_order": {"agree": 8, "disagree": 1, "too_close_to_tell": 1}, "mean_difference": -0.286, "mean_absolute_difference_as_percent_of_the_mean_size": 9.3, "mean_absolute_difference_in_changes_between_members_as_percent_of_their_mean_size": 21.8}, "ωB97M-V against r²SCAN+rVV10": {"on_each_member's_sign": {"agree": 5, "disagree": 0}, "on_each_pair's_order": {"agree": 9, "disagree": 0, "too_close_to_tell": 1}, "mean_difference": -0.178, "mean_absolute_difference_as_percent_of_the_mean_size": 5.8, "mean_absolute_difference_in_changes_between_members_as_percent_of_their_mean_size": 5.1}, "RPBE against r²SCAN+rVV10": {"on_each_member's_sign": {"agree": 5, "disagree": 0}, "on_each_pair's_order": {"agree": 8, "disagree": 1, "too_close_to_tell": 1}, "mean_difference": -1.01, "mean_absolute_difference_as_percent_of_the_mean_size": 32.8, "mean_absolute_difference_in_changes_between_members_as_percent_of_their_mean_size": 42.1}}}, {"quantity": "the energy to take up the last ligand from another reagent, in eV", "methods_and_checks": ["A model of a step in thermal atomic layer etching. Materials and reagents are varied systematically, so this pair needn't be a known or workable etch. Each value is the energy of its equation's right side less the left, so a large positive one is a very unfavourable step. What isn't in square brackets is a gas. Each gas is the one written molecule, though some would condense or form dimers, as those of Al and Ga do strongly. Plane-wave PAW DFT, with no zero-point terms. Learned potentials proposed the structures, r²SCAN+rVV10 converged them, and any other method is a single point on those. RPBE has no dispersion term, so can put a state that dispersion binds, as it does a large adsorbed molecule, far too high. This sort missed our check against the temperatures at which chlorosilanes and TiCl₄ begin to etch fluoride powders, which tests only an order. Over 17 cases, the energy of an atom's whole removal from one flat face in r²SCAN+rVV10 put 28 of 38 like pairs (74%) in the measured order, where the mark was 75% and chance gives 50%. Those cases rest on seven slabs, and no other ligand or sort of surface was tested. With two or more ligands on the atom, one search alone can miss a far lower form. "], "members": [{"member": "BaF₂", "note": "[Ba with 1 acac] + Sn(acac)₂ → [Ba with 2 acac] + SnF(acac).", "r²SCAN+rVV10": -0.09, "HSE06-D3(BJ)": -0.14, "rev-vdW-DF2": 0.0, "RPBE": 0.56, "ωB97M-V": -0.12}, {"member": "CaF₂", "note": "[Ca with 1 acac] + Sn(acac)₂ → [Ca with 2 acac] + SnF(acac). Its own record lists a doubt.", "r²SCAN+rVV10": 0.13, "HSE06-D3(BJ)": 0.05, "rev-vdW-DF2": 0.24, "RPBE": 0.76, "ωB97M-V": 0.14}, {"member": "CdF₂", "note": "[Cd with 1 acac] + Sn(acac)₂ → [Cd with 2 acac] + SnF(acac).", "r²SCAN+rVV10": -0.13, "HSE06-D3(BJ)": -0.17, "rev-vdW-DF2": -0.05, "RPBE": 0.45, "ωB97M-V": -0.11}, {"member": "PbF₂", "note": "[Pb with 1 acac] + Sn(acac)₂ → [Pb with 2 acac] + SnF(acac). With 1 acac, 1 of the surface's own F has gone to a new site, and that state's energy includes this, on which the methods can differ much. With 2 acac, 1 of the surface's own F has gone to a new site, and that state's energy includes this, on which the methods can differ much. With a first anionic ligand this site rebuilds locally, which in three cases gained only 0.1 to 0.2 eV in r²SCAN+rVV10. The other methods probably differ mostly over that, and not over the exchange. The vacancy rebuilds likewise. The whole face can rebuild to a lower form. Its own record lists a doubt.", "r²SCAN+rVV10": -0.24, "HSE06-D3(BJ)": -0.37, "rev-vdW-DF2": -0.23, "ωB97M-V": -0.29}, {"member": "SrF₂", "note": "[Sr with 1 acac] + Sn(acac)₂ → [Sr with 2 acac] + SnF(acac). Its own record lists a doubt.", "r²SCAN+rVV10": -0.03, "HSE06-D3(BJ)": -0.04, "rev-vdW-DF2": 0.12, "RPBE": 0.84, "ωB97M-V": -0.02}]}, {"quantity": "the energy of the whole removal from this site by that reagent, in eV", "methods_and_checks": ["A model of a step in thermal atomic layer etching. Materials and reagents are varied systematically, so this pair needn't be a known or workable etch. Each value is the energy of its equation's right side less the left, so a large positive one is a very unfavourable step. What isn't in square brackets is a gas. Each gas is the one written molecule, though some would condense or form dimers, as those of Al and Ga do strongly. Plane-wave PAW DFT, with no zero-point terms. Learned potentials proposed the structures, r²SCAN+rVV10 converged them, and any other method is a single point on those. RPBE has no dispersion term, so can put a state that dispersion binds, as it does a large adsorbed molecule, far too high. This sort missed our check against the temperatures at which chlorosilanes and TiCl₄ begin to etch fluoride powders, which tests only an order. Over 17 cases, the energy of an atom's whole removal from one flat face in r²SCAN+rVV10 put 28 of 38 like pairs (74%) in the measured order, where the mark was 75% and chance gives 50%. Those cases rest on seven slabs, and no other ligand or sort of surface was tested. With two or more ligands on the atom, one search alone can miss a far lower form. "], "members": [{"member": "BaF₂", "note": "[surface] + 2 Sn(acac)₂ → [vacancy] + Ba(acac)₂ + 2 SnF(acac).", "r²SCAN+rVV10": 5.08, "HSE06-D3(BJ)": 4.84, "rev-vdW-DF2": 4.66, "RPBE": 2.96, "ωB97M-V": 5.2}, {"member": "CaF₂", "note": "[surface] + 2 Sn(acac)₂ → [vacancy] + Ca(acac)₂ + 2 SnF(acac). Its own record lists a doubt.", "r²SCAN+rVV10": 4.93, "HSE06-D3(BJ)": 4.73, "rev-vdW-DF2": 4.4, "RPBE": 2.74, "ωB97M-V": 5.03}, {"member": "CdF₂", "note": "[surface] + 2 Sn(acac)₂ → [vacancy] + Cd(acac)₂ + 2 SnF(acac).", "r²SCAN+rVV10": 3.51, "HSE06-D3(BJ)": 2.92, "rev-vdW-DF2": 2.72, "RPBE": 0.96, "ωB97M-V": 3.48}, {"member": "PbF₂", "note": "[surface] + 2 Sn(acac)₂ → [vacancy] + Pb(acac)₂ + 2 SnF(acac). With a first anionic ligand this site rebuilds locally, which in three cases gained only 0.1 to 0.2 eV in r²SCAN+rVV10. The other methods probably differ mostly over that, and not over the exchange. The vacancy rebuilds likewise. The whole face can rebuild to a lower form. Its own record lists a doubt.", "r²SCAN+rVV10": 2.04, "HSE06-D3(BJ)": 2.4, "rev-vdW-DF2": 2.61, "RPBE": 2.09, "ωB97M-V": 2.14}, {"member": "SrF₂", "note": "[surface] + 2 Sn(acac)₂ → [vacancy] + Sr(acac)₂ + 2 SnF(acac). Its own record lists a doubt.", "r²SCAN+rVV10": 5.35, "HSE06-D3(BJ)": 5.11, "rev-vdW-DF2": 4.87, "RPBE": 3.21, "ωB97M-V": 5.42}], "agreement": {"margin": 0.03, "all methods but RPBE": {"on_each_member's_sign": {"agree": 5, "disagree": 0}, "on_each_pair's_order": {"agree": 10, "disagree": 0}}, "all methods": {"on_each_member's_sign": {"agree": 5, "disagree": 0}, "on_each_pair's_order": {"agree": 9, "disagree": 1}}, "HSE06-D3(BJ) against r²SCAN+rVV10": {"on_each_member's_sign": {"agree": 5, "disagree": 0}, "on_each_pair's_order": {"agree": 10, "disagree": 0}, "mean_difference": -0.182, "mean_absolute_difference_as_percent_of_the_mean_size": 7.8, "mean_absolute_difference_in_changes_between_members_as_percent_of_their_mean_size": 23.7}, "rev-vdW-DF2 against r²SCAN+rVV10": {"on_each_member's_sign": {"agree": 5, "disagree": 0}, "on_each_pair's_order": {"agree": 10, "disagree": 0}, "mean_difference": -0.33, "mean_absolute_difference_as_percent_of_the_mean_size": 13.3, "mean_absolute_difference_in_changes_between_members_as_percent_of_their_mean_size": 34.6}, "ωB97M-V against r²SCAN+rVV10": {"on_each_member's_sign": {"agree": 5, "disagree": 0}, "on_each_pair's_order": {"agree": 10, "disagree": 0}, "mean_difference": 0.072, "mean_absolute_difference_as_percent_of_the_mean_size": 2.0, "mean_absolute_difference_in_changes_between_members_as_percent_of_their_mean_size": 4.0}, "RPBE against r²SCAN+rVV10": {"on_each_member's_sign": {"agree": 5, "disagree": 0}, "on_each_pair's_order": {"agree": 9, "disagree": 1}, "mean_difference": -1.79, "mean_absolute_difference_as_percent_of_the_mean_size": 43.3, "mean_absolute_difference_in_changes_between_members_as_percent_of_their_mean_size": 64.3}}}]}